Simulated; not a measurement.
{"title": "Diffusion of Ru through Mo₃Si, by Mo vacancies", "series": ["Guests in Mo₃Si, on the Mo site", "Ru in silicides, on a metal's site"], "method": "Plane-wave PAW DFT in our DFT code, in a neutral periodic cell of the ideal crystal, of fixed size, at 0 K, with no zero-point energy or spin–orbit coupling. The learned potential PET-MAD-S 1.6 proposed starting structures, and gives none of the values. r²SCAN relaxed them with quicker settings: a 2×2×2 k-mesh, a smearing of 0.2 eV, coarser grids, larger cores for a host's late metals, and plane waves that fade out around 390 eV. r²SCAN's energies are single points at those structures, on a 5×5×5 mesh (interpolated from a coarser one) with that cutoff at 450 eV and a search for lower electronic and magnetic states, and are extrapolated from a smearing of 0.1 eV to none. PBEsol, RPBE and optB86b-vdW gave single points on the coarse mesh, with spin only where r²SCAN has moments and with those structures stretched to each one's own lattice, and take r²SCAN's correction for the mesh.", "search": "The potential found 8 forms and tried 54 paths between them. r²SCAN then made 9 relaxations, screened the saddles that could matter by single points, and made 4 climbing-image elastic bands, from bent starts. No saddle's vibrations were calculated. The search allows one vacancy, within 4.6 Å of the guest, and at most one host atom on a wrong site, so it leaves out clusters of vacancies. This is diffusion through the perfect lattice, while in a real film grain boundaries are often much faster.", "definitions": "The migration barrier is the highest saddle of the lowest path found on which the guest can travel without end, over the defect's lowest form. The pair has to travel as a whole, so the vacancy must also get round the guest, or leave it and come back. A binding energy is positive where the two attract. The activation energies are the highest saddle over the lone guest on its site, with and without the cost of making the vacancy, and hold at low temperature while few guests are paired. But where a vacancy costs less than the binding energy, most guests on these sites are paired in equilibrium, so the one with equilibrium vacancies counts from the pair, and equals the migration barrier. Clusters aren't allowed for. A guest that prefers another sort of site has to pay that difference too. A removed host atom goes to a reservoir at either of two limits. Each is where the host meets that pure element (body-centred cubic Mo; diamond-cubic Si) or, if that comes first, where the other element's vacancies cost nothing. Each method has its own limits, which are named as in r²SCAN. These are outer bounds, which ignore antisites, the host's other compounds and any that the guest would form. A relaxation volume is by how much the defect would swell a free crystal, and directions are on the conventional cell's three axes.", "known_errors": "Against measurements, the main method's activation energies with equilibrium vacancies, taken at a pure element's chemical potential or midway between the two and not at these records' narrower limits, were 51% off on average (2.25 eV, and at worst 101% too high, for Mo in MoSi₂) for 10 cases in TiC, ZrC, NbC, NiAl, MoSi₂, TiSi₂, CoSi₂ and TiN, and 9 were too high. That misses our mark for the values. The other functionals erred alike. The cell's size and the search's limits explain a part. The rest, which wasn't tested, is probably that real samples are off stoichiometry, and diffuse by clusters of defects or along boundaries. So diffusion in a real film may be many decades faster. The barrier wasn't checked apart from the other terms. In tests, a final mesh 1.6 times as dense moved 9 barriers by 0.01 eV on average (0.4% of their size, and 0.03 eV at most), and 21 vacancies' formation energies by 0.03 eV on average (1.4% of their size, and 0.13 eV at most). Cells of twice the size moved 14 barriers by 0.09 eV on average (3.0% of their size, and 0.39 eV at most), and 12 vacancies' formation energies by 0.07 eV on average (2.3% of their size, and 0.29 eV at most). VASP in our DFT code's place moved 7 barriers by 0.01 eV on average (0.3% of their size, and 0.02 eV at most), and 4 vacancies' formation energies by 0.01 eV on average (0.3% of their size, and 0.02 eV at most). The search can miss a lower path or form. Of 53 routes that a test searched again, twice as hard and with other potentials, 4 ended with a saddle or a resting form over 0.1 eV lower, and 2 with one that much higher, by up to 23% of the barrier. Binding energies are less sure in proportion. The denser mesh moved 7 of them by 0.03 eV on average (9% of their size, and 0.06 eV at most), and the larger cells moved 10 by 0.04 eV (10%, and 0.14 eV at most).", "doubts": ["Some of these results are doubtful; see the notes after them."], "host": {"name": "Mo₃Si", "structure": "Cr₃Si type (A15)", "space_group": "Pm-3n (223)", "r²SCAN lattice constants, Å": [4.884, 4.884, 4.884], "r²SCAN bulk modulus, GPa": 264, "supercell": "128 sites, at least 13.81 Å from their images", "formation energy, eV per atom": {"r²SCAN": -0.33, "PBEsol": -0.37, "RPBE": -0.31, "optB86b-vdW": -0.31}, "r²SCAN mean Bader charges, e": {"Mo": 0.21, "Si": -0.62}, "r²SCAN chemical potentials, in eV from the pure elements'": {"Mo-rich": {"Mo": 0.0, "Si": -1.32}, "Si-rich": {"Mo": -0.44, "Si": 0.0}}}, "values": {"migration barrier, eV": {"r²SCAN": 3.04, "PBEsol": 3.0, "RPBE": 2.77, "optB86b-vdW": 2.85}, "vacancy's formation energy, eV": {"against pure Mo": {"r²SCAN": 2.22, "PBEsol": 2.33, "RPBE": 2.03, "optB86b-vdW": 2.16}, "Mo-rich": {"r²SCAN": 2.22, "PBEsol": 2.33, "RPBE": 2.03, "optB86b-vdW": 2.16}, "Si-rich": {"r²SCAN": 1.78, "PBEsol": 1.83, "RPBE": 1.62, "optB86b-vdW": 1.75}}, "activation energy with equilibrium vacancies, eV": {"Mo-rich": {"r²SCAN": 4.82, "PBEsol": 4.89, "RPBE": 4.38, "optB86b-vdW": 4.57}, "Si-rich": {"r²SCAN": 4.38, "PBEsol": 4.39, "RPBE": 3.97, "optB86b-vdW": 4.16}}, "binding energy of the lowest pair, eV": {"r²SCAN": 0.44, "PBEsol": 0.44, "RPBE": 0.42, "optB86b-vdW": 0.44}, "activation energy at a fixed concentration of vacancies, eV": {"r²SCAN": 2.6, "PBEsol": 2.56, "RPBE": 2.35, "optB86b-vdW": 2.41}, "r²SCAN binding energy of a pair 4.57 Å apart, partly with the quicker settings, eV": 0.12, "the path's highest hop that moves the guest": {"in which": "the guest moves 3.03 Å", "its top over the lowest pair, eV": {"r²SCAN": 2.42, "PBEsol": 2.41, "RPBE": 2.19, "optB86b-vdW": 2.26}}, "directions": "That barrier is for travel along [0 1 0] or any equivalent. A vacancy that goes further than 4.6 Å from the guest wasn't tried, and might open more directions at that barrier.", "migration barrier in all three dimensions (an upper bound), eV": {"r²SCAN": 3.07, "PBEsol": 3.02, "RPBE": 2.8, "optB86b-vdW": 2.86}, "agreement": "r²SCAN, PBEsol, RPBE and optB86b-vdW put the migration barrier from 2.77 to 3.04 eV, a spread of 9% of r²SCAN's value."}, "rates": {"about": "Each is log₁₀ of a rate in s⁻¹, as ν exp(−E/kT) with that functional's energy. ν is 4.1 THz, the frequency in a sine-shaped well of the limiting hop's r²SCAN height, length and mass. That leaves out the entropy and the number of equivalent hops, which can add two or more decades, and an error of 0.1 eV is 0.75 decades at 400 °C.", "one pair's passages over the highest saddle": {"100 °C": {"r²SCAN": -28.5, "PBEsol": -27.9, "RPBE": -24.9, "optB86b-vdW": -25.8}, "400 °C": {"r²SCAN": -10.2, "PBEsol": -9.9, "RPBE": -8.2, "optB86b-vdW": -8.7}, "800 °C": {"r²SCAN": -1.7, "PBEsol": -1.5, "RPBE": -0.4, "optB86b-vdW": -0.8}}}, "the lowest form, in r²SCAN": {"form": "The guest is on a site of Mo, 0.21 Å from its centre. Empty site: Mo (2.2 Å from the guest).", "guest's nearest atoms' distances, Å": {"Mo": [2.53, 2.91, 2.92, 2.92, 2.92, 3.07, 3.07, 3.07, 3.07], "Si": [2.57, 2.57, 2.81, 2.81]}, "guest's Bader charge, e": -0.48, "guest's Bader volume, Å³": 17.7, "guest's moment, μB": 0.0, "relaxation volume, Å³": -7.9, "atoms around the guest (x y z from it, Å)": "Mo 2.53 0.00 0.00; Si -1.05 0.00 -2.34; Si -1.05 0.00 2.34; Si 1.41 2.43 0.00; Si 1.41 -2.43 0.00; Mo -1.01 2.45 -1.21; Mo -1.01 -2.45 -1.21; Mo -1.01 2.45 1.22; Mo -1.01 -2.45 1.22; Mo 1.41 1.22 -2.44; Mo 1.41 -1.22 -2.44; Mo 1.41 -1.22 2.44; Mo 1.41 1.22 2.44"}, "the highest saddle, in r²SCAN": {"on a hop in which": "an atom of Mo moves 3.01 Å", "that atom's nearest atoms' distances, Å": {"Si": [2.43, 2.45], "Mo": [2.45, 2.54, 2.99, 3.0], "Ru": [2.48]}, "guest's nearest atoms' distances, Å": {"Mo": [2.48, 2.54, 2.79, 2.84, 2.92, 3.03, 3.06, 3.07, 3.16], "Si": [2.52, 2.65, 2.91, 2.96]}, "guest's Bader charge, e": -0.6, "guest's Bader volume, Å³": 17.0, "guest's moment, μB": 0.0, "relaxation volume, Å³": -4.0, "atoms around the guest (x y z from it, Å)": "Mo 1.87 0.89 1.36; Si 1.11 -2.26 0.19; Mo -2.53 0.10 0.20; Si -1.36 0.09 -2.27; Mo 1.07 -1.14 -2.31; Mo 1.08 1.30 -2.28; Si 1.01 2.73 0.04; Mo -1.36 -2.36 -1.05; Si -1.33 0.11 2.64; Mo -1.35 -2.31 1.41; Mo -1.37 2.52 -1.05; Mo 1.07 -0.99 2.70; Mo -1.33 2.50 1.41"}, "path": {"about": "Energies here are r²SCAN's with the quicker settings, over form A, which is the lowest with the final ones. These hops can be repeated without end, and each round advances the guest by 2.44 Å along [0 1 0] on average.", "forms": {"A": {"energy, eV": 0.0, "form": "The guest is on a site of Mo, 0.21 Å from its centre. Empty site: Mo (2.2 Å from the guest)."}, "B": {"energy, eV": 0.07, "form": "The guest is on a site of Mo, 0.03 Å from its centre. Empty site: Mo (3.0 Å from the guest)."}}, "hops": [{"from": "A", "to": "B", "in which": "an atom of Mo moves 3.01 Å", "top, eV": 2.98}, {"from": "B", "to": "B", "in which": "the guest moves 3.03 Å", "top, eV": 2.35}, {"from": "B", "to": "A", "in which": "an atom of Mo moves 3.01 Å", "top, eV": 2.98}]}, "notes_on_the_results": {"doubts": ["A host atom's hop limits the path, and atoms can take wrong sites well under its top. Cycles with two host atoms on wrong sites weren't tried, so the barrier is an upper bound."]}, "run_times": ["r²SCAN relaxation of the perfect supercell, in our DFT code (128 atoms): 153 s on 16 vCPUs (Intel Xeon).", "r²SCAN single points at the full cutoff, on the fine mesh with a search for lower electronic states, and on the coarse mesh, in our DFT code, 8 runs (127 to 128 atoms): 44 to 50 s each on one H100.", "single points in PBEsol, RPBE, optB86b-vdW, in our DFT code, 4 runs (127 to 128 atoms): 12 to 37 s each on one H100.", "relaxations of a reference crystal or molecule in each functional, in our DFT code, 8 runs (1 to 8 atoms): 5 to 21 s each on 8 vCPUs (AMD EPYC).", "a search for forms and paths with the learned potential PET-MAD-S 1.6, which only proposes structures (127 atoms): 901 s on 8 vCPUs (AMD EPYC).", "a stretch of the search for the lowest path, which is many r²SCAN relaxations and elastic bands, in our DFT code (127 atoms): 124 s on one H100.", "a search for single sites' forms with the learned potential PET-MAD-S 1.6, which only proposes structures, 2 runs (127 to 128 atoms): 110 to 691 s each on 4 vCPUs (AMD EPYC).", "r²SCAN relaxations of one site, in our DFT code, 2 runs (127 to 128 atoms): 131 to 325 s each on 8 vCPUs (AMD EPYC, AMD EPYC 9755)."]}